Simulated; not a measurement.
{"film": "amorphous In–Ga–Zn oxide (In:Ga:Zn = 1:3:6)", "defect": "one added H", "method": "Plane-wave PAW DFT in VASP 6.6.1, with the potentials In_d, Ga_d_GW, Zn, O and H, at 450 eV, in a periodic amorphous cell of about 72 metal atoms, made self-consistent at the one k-point (¼, ¼, ¼). Each run begins with a rough one in PBEsol, which in a charged cell gives a BRMIX warning, as it starts from neutral atoms. Every run is a single point at a structure that r²SCAN relaxed in our DFT code, in a cell that a learned potential had quenched. A defect's structure is a minimum from a search about one site. It needn't be the lowest there, nor its charge the stable one. The cell has one defect for about 100 O, and a uniform background cancels any charge. Its O are matched to the perfect film's by the least movement, which also names any vacant site, and a distance from the defect is from the nearest of that site and its H. r²SCAN and LAK are meta-GGAs, and HSE06 is a screened hybrid. A shift is a core electron's binding energy, as XPS sees it, less its element's mean in the perfect cell. An initial-state shift has no hole, and is that of the depth of r²SCAN's 1s level, for the metals too. A shift with the hole comes from the cost in total energy of taking an electron from one atom's O 1s, In 3d, Ga 2p or Zn 2p shell and out of the cell, while the valence electrons relax, without spin, and the atoms and the other core electrons are held. That cost less the 1s level's depth is set against its mean over eight O, or two atoms of that metal, drawn at random from the perfect cell, and the difference is added to the initial-state shift. A defect's cell is aligned with the perfect one on the levels of the half of the atoms that lie furthest from the defect. The atoms described are any hydroxyl's O, the nearest metal to any H on metal and, where electrons are trapped, the nearby metal or pair of metals whose spheres gain most s electrons in r²SCAN. Beside an H, those must also match the metals that hold the electrons in our DFT code. If that leaves no O or no metal, the most changed one is added, which is that within 4 Å whose 1s level the defect moves most, up or down. In, Ga and Zn count as bonded to O within 2.65, 2.35 and 2.5 Å, and to H within 2.45, 2.2 and 2.25, and H to O within 1.3.", "film's_making": "The film is modelled by 8 cubic, periodic and stoichiometric cells of 154 atoms, with no surface and no hydrogen of their own. A learned potential cooled each from a melt, at 10 K/ps from 1,900 to 700 K, at no pressure. r²SCAN relaxed the cells to zero pressure, though a cube keeps a shear stress of about 1 GPa, and aged them: it put a vacancy (neutral, and +2) or a proton at each O, or a hydride beside each metal atom, relaxed, undid that and relaxed again, and kept any form that was over 0.04 eV lower with no O–O or metal–metal bond. A wider search can still find lower ones. A sputtered or ALD film isn't made so, and its structure may differ.", "known_errors": "An initial-state shift can have the wrong sign beside a defect: in our first 450 or so defects, r²SCAN's hole added 0.4 to 1.0 eV at a hydroxyl, and took 0.3 to 1.0 eV from a metal with trapped electrons, 0.2 ± 0.1 from a hydride's metal and 0.1 ± 0.2 from an O beside a vacancy. Beside a charged defect that was alone, with no free carriers, the shifts would be roughly 0.2 eV higher for each positive charge and lower for each negative one, which can be 100% of them, and that isn't added. The few drawn atoms leave the zero of the shifts with a hole unsure by about 0.04 eV, or 8% of a shift of 0.5 eV. In five defects' cells, a cutoff of 600 eV or four k-points moved r²SCAN's shifts by at most 0.01 eV, or 2% of their mean size. Between gases, such shifts were within about 5% of those of PySCF with all electrons, though each metal had only two or three gases. No larger cell was tried, and no second code has repeated a film.", "lab_check": "Against hydroxyls' measured O 1s shifts in eight crystalline hydroxides and oxyhydroxides, r²SCAN's were 14% (0.16 eV) off on average, mostly too small, which passes our bar of 25%. LAK's and HSE06's were 12% off. In amorphous InGaZnO₄, ZnGa₂O₄ and ZnAl₂O₄, seven separations of O 1s from a metal's line, less the same in that metal's own oxide, were 92% (0.23 eV) off in r²SCAN, which misses that bar, though the sources themselves scatter by 0.1 to 0.3 eV. The shifts of metal–metal bonds in GaSe and InSe had the right sign and were 33% too small, but are too few for a test. No shift at a vacancy or a hydride was checked.", "series": "XPS shifts: added H atoms in amorphous In–Ga–Zn oxide (In:Ga:Zn = 1:3:6)", "cell": {"name": "cell 6, site 124", "atoms_with_no_defect": "In7 Ga21 Zn42 O84", "side_Å": 12.43, "film's_density_g/cm³": 5.44}, "charge": "−1", "hydrogen_is": "a hydroxyl", "atoms_within_4_Å_of_the_defect_or_described_below,_by_their_numbers_in_this_cell,_xyz_in_Å": "H 154: 0.00 0.00 0.00; O 74: -0.85 -0.41 0.27; O 124: 1.67 1.01 0.24; Zn 51: 0.26 -1.88 1.12; Zn 31: 0.35 1.88 1.42; Ga 11: -1.64 -1.22 -1.24; O 148: 0.92 -2.17 -0.69; O 133: -0.50 2.53 -0.37; Zn 61: 1.14 2.01 -1.35; Zn 39: -2.24 1.72 -0.07; Zn 59: 1.21 -1.26 -2.40; O 149: 1.68 -1.10 2.23; O 113: -0.80 -1.04 -2.87; O 117: 1.24 0.71 -2.83; O 118: -2.99 0.10 -1.16; Zn 49: 0.74 0.18 3.27; Zn 47: -1.54 0.83 2.99; Ga 7: 3.36 0.50 0.74; Zn 40: 2.65 -2.39 0.02; O 100: -2.27 2.26 1.90; Zn 58: -0.49 0.75 -3.69", "about_this_form": ["A wider search in r²SCAN has since found a lower form at this site and charge.", "Its H is bonded as at charge +1, and metals nearby trap the two further electrons. Except in Ga-rich films with no In, such forms nearly always lie over their site's form at +1 in HSE06, even with the Fermi level at the conduction edge.", "The film doesn't go back once this defect is undone, so its changes include a lasting rearrangement."], "atoms": [{"line": "O 1s of atom 74", "is": "a hydroxyl's O", "neighbours_(and_how_many_O_each_metal_has)": "Ga at 1.88 Å (4 O), Zn at 2.03 Å (4 O); H at 0.985 Å", "from_the_defect_Å": 0.99, "in_the_perfect_film": "Zn at 1.93 Å (4 O), Zn at 1.94 Å (4 O), Zn at 1.95 Å (4 O), Zn at 1.95 Å (4 O)", "moved_from_there_Å": 2.02, "initial-state_shift_in_r²SCAN_eV": 1.16, "of_which_the_change_from_the_perfect_film_eV": 1.25, "shift_with_the_hole_eV": {"r²SCAN": 1.69, "LAK": 1.83, "HSE06": 1.74}}, {"line": "Zn 2p of atom 49", "is": "a metal with a share of the trapped electrons", "neighbours": "O at 1.89, 2.04 and 2.14 Å; nearest metal Zn at 2.39 Å", "from_the_defect_Å": 3.36, "in_the_perfect_film": "O at 1.93, 1.94, 1.94 and 2.02 Å; nearest metal Zn at 2.67 Å", "moved_from_there_Å": 0.29, "s_electrons_gained_in_r²SCAN": 0.1, "initial-state_shift_in_r²SCAN_eV": 0.77, "of_which_the_change_from_the_perfect_film_eV": 0.41, "shift_with_the_hole_eV": {"r²SCAN": -0.05, "LAK": -0.1, "HSE06": -0.12}}, {"line": "Zn 2p of atom 47", "is": "a metal with a share of the trapped electrons", "neighbours": "O at 1.94, 1.98 and 1.99 Å; nearest metal Zn at 2.39 Å", "from_the_defect_Å": 3.46, "in_the_perfect_film": "O at 1.94, 1.95, 1.95 and 1.95 Å; nearest metal Ga at 2.96 Å", "moved_from_there_Å": 0.52, "s_electrons_gained_in_r²SCAN": 0.06, "initial-state_shift_in_r²SCAN_eV": 0.31, "of_which_the_change_from_the_perfect_film_eV": 0.78, "shift_with_the_hole_eV": {"r²SCAN": -0.41, "LAK": -0.49, "HSE06": -0.49}}], "other_atoms_within_4_Å": {"columns": "the atom (and its neighbours), its distance from the defect in Å, its initial-state shift in r²SCAN, and the change in that from the perfect film, in eV", "rows": ["O 124 (GaZn2) 1.96 -0.41 0.14", "Zn 51 (4 O) 2.20 0.26 -0.03", "Zn 31 (3 O, was 4 O) 2.38 0.60 0.86", "Ga 11 (4 O) 2.39 0.42 0.33", "O 148 (Zn3, was GaZn3) 2.45 -0.57 -1.02", "O 133 (Zn4) 2.61 0.03 0.03", "Zn 61 (4 O) 2.67 -0.02 0.04", "Zn 39 (4 O) 2.83 0.67 0.50", "Zn 59 (4 O) 2.97 -0.15 -0.37", "O 149 (GaZn2, was GaZn3) 3.00 -0.45 -0.17", "O 113 (GaZn3) 3.16 0.23 0.13", "O 117 (Zn4) 3.17 -0.06 -0.12", "O 118 (Ga2Zn2, was GaZn2) 3.21 0.52 0.64", "Ga 7 (4 O) 3.47 -0.47 0.13", "Zn 40 (4 O, was 5 O) 3.57 0.18 -0.09", "O 100 (In2Zn2) 3.72 0.11 0.03", "Zn 58 (4 O) 3.80 0.25 -0.01"]}, "initial-state_shifts_in_r²SCAN_of_the_cell's_83_O_other_than_a_hydroxyl's": {"mean_change_from_the_perfect_film_of_the_8_within_4_Å_eV": -0.04, "greatest_eV": {"here": 0.81, "at_the_same_sites_in_the_perfect_film": 1.05}, "number_over_+0.8_eV": {"here": 1, "at_the_same_sites_in_the_perfect_film": 3}}, "rough_addition_to_the_shifts_beside_the_defect_if_it_were_alone,_with_no_background_or_free_carriers,_as_a_point_charge_in_the_film's_calculated_static_permittivity_eV": -0.23, "mean_seconds_for_one_hole_on_16_vCPUs,_with_the_last_two_starting_from_r²SCAN's_orbitals": {"the start in PBEsol": 214, "r²SCAN": 280, "LAK": 370, "HSE06": 2811}, "run_times": ["r²SCAN ground state, with core levels and field gradients, in VASP, 2 runs (154 to 155 atoms): 300 to 434 s each on 16 vCPUs (AMD EPYC, Intel Xeon).", "single points with a core hole in r²SCAN, then LAK, then HSE06, in VASP, 3 runs (155 atoms): 2,578 to 4,649 s each on 16 vCPUs (AMD EPYC).", "LAK ground state, with core levels and field gradients, in VASP (155 atoms): 851 s on 16 vCPUs (Intel Xeon).", "HSE06 ground state, with core levels and field gradients, in VASP (155 atoms): 2,633 s on 16 vCPUs (AMD EPYC)."]}